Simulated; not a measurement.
{"formula": "C26H22CuN8O12", "space_group": "P-1", "property": "band gap", "method": {"name": "HSE06, without phonons or spin–orbit coupling", "program": "dft", "known_error": "In our tests on nine magnetic oxides of copper, HSE06's gap was always wider than the measured one, by 1.4 eV on average."}, "notes": ["The least direct gap is taken within one spin.", "Excitations within a partly filled d shell can absorb light far below this gap.", "Coordinates of k are in the reciprocal axes of the conventional cell.", "The remaining notes are on the crystal's structure and ground state.", "r²SCAN+rVV10 can choose the wrong magnetic order, or give one to a crystal that really has none."], "caution": "The crystal's structure or ground state is in some doubt; see the notes after the results.", "values": {"band_gap_eV": 4.12, "gap_type": "between opposite spins", "valence_top_at": "zone-boundary point k = (0.5, 0.5, 0.5)", "conduction_bottom_at": "zone-boundary point k = (0, 0.5, 0.5)", "least_direct_gap_eV": 4.13, "least_direct_gap_at": "zone-boundary point k = (0.5, 0.5, 0.5)", "sizes_of_the_largest_moments_within_atomic_spheres_μB": {"Cu": 0.73}}, "structure": {"cell": {"a": 7.474, "b": 8.799, "c": 11.566, "alpha": 69.51, "beta": 70.78, "gamma": 74.42}, "sites": [["Cu", "1a", 0, 0, 0], ["C", "2i", 0.0372, 0.651, 0.8208], ["C", "2i", 0.0787, 0.6955, 0.9099], ["C", "2i", 0.0651, 0.2641, 0.6922], ["C", "2i", 0.0762, 0.7927, 0.3443], ["C", "2i", 0.0811, 0.0861, 0.1967], ["C", "2i", 0.1954, 0.9185, 0.2385], ["C", "2i", 0.3135, 0.862, 0.124], ["C", "2i", 0.3682, 0.4131, 0.3015], ["C", "2i", 0.3999, 0.2384, 0.3806], ["C", "2i", 0.4149, 0.8196, 0.9375], ["C", "2i", 0.4516, 0.73, 0.583], ["C", "2i", 0.4408, 0.2543, 0.0027], ["C", "2i", 0.4814, 0.5578, 0.6516], ["O", "2i", 0.113, 0.204, 0.7923], ["O", "2i", 0.1385, 0.3872, 0.5987], ["O", "2i", 0.2634, 0.492, 0.2316], ["O", "2i", 0.3179, 0.1196, 0.4041], ["O", "2i", 0.3331, 0.815, 0.5129], ["O", "2i", 0.416, 0.4356, 0.6633], ["N", "2i", -0.0048, 0.1403, 0.1026], ["N", "2i", 0.062, 0.2092, 0.2459], ["N", "2i", 0.2622, 0.8913, 0.0178], ["N", "2i", 0.4936, 0.7766, 0.1135], ["H", "2i", -0.0057, 0.8457, 0.4231], ["H", "2i", 0.0642, 0.5349, 0.8012], ["H", "2i", 0.1299, 0.1997, 0.3124], ["H", "2i", 0.1545, 0.623, 0.9817], ["H", "2i", 0.1723, 0.6841, 0.385], ["H", "2i", 0.2411, 0.4153, 0.6223], ["H", "2i", 0.2971, 0.933, 0.282], ["H", "2i", 0.301, 0.3252, 0.0317], ["H", "2i", 0.3452, 0.9358, 0.4763], ["H", "2i", 0.4099, 0.827, 0.8437], ["H", "2i", 0.4416, 0.2739, 0.8129]], "relaxed_in": "r²SCAN+rVV10", "starting_structure": "a measured one from the Crystallography Open Database"}, "ground_state": {"method": "r²SCAN+rVV10", "program": "dft", "energy_above_hull_meV_per_atom": 236, "band_gap_eV": 2.03, "magnetic_order": "ferromagnetic", "kind_of_order_is_decided_in_this_method": false}, "notes_on_the_results": {"notes": ["The valence top is in the majority spin, and the conduction bottom in the other.", "The remaining notes are on the crystal's structure and ground state.", "Its volume ends 6% smaller than in the measured structure from which it began. The calculation leaves out thermal and zero-point expansion.", "The magnetic order is undecided, since the lowest states are too close to rank with confidence. The spins lie 7.5 Å or more apart and hardly couple, so they would be paramagnetic at all but the lowest temperatures."]}, "run_times": {"this_property": ["HSE06 single point with band energies (69 atoms, 18 k-points, bands at 6 k-points, spin-polarised): 1.8 min on 32 vCPUs (Intel Xeon)."]}}